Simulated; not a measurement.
{"film": "amorphous In–Ga–Zn oxide (In:Ga:Zn = 4:2:3)", "defect": "one added H", "method": "Plane-wave PAW DFT in VASP 6.6.1, with the potentials In_d, Ga_d_GW, Zn, O and H, at 450 eV, in a periodic amorphous cell of about 72 metal atoms, made self-consistent at the one k-point (¼, ¼, ¼). Each run begins with a rough one in PBEsol, which in a charged cell gives a BRMIX warning, as it starts from neutral atoms. Every run is a single point at a structure that r²SCAN relaxed in our DFT code, in a cell that a learned potential had quenched. A defect's structure is a minimum from a search about one site. It needn't be the lowest there, nor its charge the stable one. The cell has one defect for about 100 O, and a uniform background cancels any charge. Its O are matched to the perfect film's by the least movement, which also names any vacant site, and a distance from the defect is from the nearest of that site and its H. r²SCAN and LAK are meta-GGAs, and HSE06 is a screened hybrid. A shift is a core electron's binding energy, as XPS sees it, less its element's mean in the perfect cell. An initial-state shift has no hole, and is that of the depth of r²SCAN's 1s level, for the metals too. A shift with the hole comes from the cost in total energy of taking an electron from one atom's O 1s, In 3d, Ga 2p or Zn 2p shell and out of the cell, while the valence electrons relax, without spin, and the atoms and the other core electrons are held. That cost less the 1s level's depth is set against its mean over eight O, or two atoms of that metal, drawn at random from the perfect cell, and the difference is added to the initial-state shift. A defect's cell is aligned with the perfect one on the levels of the half of the atoms that lie furthest from the defect. The atoms described are any hydroxyl's O, the nearest metal to any H on metal and, where electrons are trapped, the nearby metal or pair of metals whose spheres gain most s electrons in r²SCAN. Beside an H, those must also match the metals that hold the electrons in our DFT code. If that leaves no O or no metal, the most changed one is added, which is that within 4 Å whose 1s level the defect moves most, up or down. In, Ga and Zn count as bonded to O within 2.65, 2.35 and 2.5 Å, and to H within 2.45, 2.2 and 2.25, and H to O within 1.3.", "film's_making": "The film is modelled by 6 cubic, periodic and stoichiometric cells of 168 atoms, with no surface and no hydrogen of their own. A learned potential cooled each from a melt, at 10 K/ps from 1,900 to 700 K, at no pressure. 2 more of this film's cells were dropped for beginning to crystallise. r²SCAN relaxed the cells to zero pressure, though a cube keeps a shear stress of about 1 GPa, and aged them: it put a vacancy (neutral, and +2) or a proton at each O, or a hydride beside each metal atom, relaxed, undid that and relaxed again, and kept any form that was over 0.04 eV lower with no O–O or metal–metal bond. A wider search can still find lower ones. A sputtered or ALD film isn't made so, and its structure may differ.", "known_errors": "An initial-state shift can have the wrong sign beside a defect: in our first 450 or so defects, r²SCAN's hole added 0.4 to 1.0 eV at a hydroxyl, and took 0.3 to 1.0 eV from a metal with trapped electrons, 0.2 ± 0.1 from a hydride's metal and 0.1 ± 0.2 from an O beside a vacancy. Beside a charged defect that was alone, with no free carriers, the shifts would be roughly 0.2 eV higher for each positive charge and lower for each negative one, which can be 100% of them, and that isn't added. The few drawn atoms leave the zero of the shifts with a hole unsure by about 0.04 eV, or 8% of a shift of 0.5 eV. In five defects' cells, a cutoff of 600 eV or four k-points moved r²SCAN's shifts by at most 0.01 eV, or 2% of their mean size. Between gases, such shifts were within about 5% of those of PySCF with all electrons, though each metal had only two or three gases. No larger cell was tried, and no second code has repeated a film.", "lab_check": "Against hydroxyls' measured O 1s shifts in eight crystalline hydroxides and oxyhydroxides, r²SCAN's were 14% (0.16 eV) off on average, mostly too small, which passes our bar of 25%. LAK's and HSE06's were 12% off. In amorphous InGaZnO₄, ZnGa₂O₄ and ZnAl₂O₄, seven separations of O 1s from a metal's line, less the same in that metal's own oxide, were 92% (0.23 eV) off in r²SCAN, which misses that bar, though the sources themselves scatter by 0.1 to 0.3 eV. The shifts of metal–metal bonds in GaSe and InSe had the right sign and were 33% too small, but are too few for a test. No shift at a vacancy or a hydride was checked.", "series": "XPS shifts: added H atoms in amorphous In–Ga–Zn oxide (In:Ga:Zn = 4:2:3)", "cell": {"name": "cell 2, site 73", "atoms_with_no_defect": "In32 Ga16 Zn24 O96", "side_Å": 12.93, "film's_density_g/cm³": 6.04}, "charge": "−1", "hydrogen_is": "a hydroxyl", "atoms_within_4_Å_of_the_defect_or_described_below,_by_their_numbers_in_this_cell,_xyz_in_Å": "H 168: 0.00 0.00 0.00; O 167: -0.71 -0.67 -0.09; O 154: 1.35 0.86 0.86; Zn 66: -1.52 -0.33 1.72; Ga 41: 2.40 0.27 -0.67; Zn 65: -0.09 -2.53 0.52; In 5: -2.40 -0.08 -1.45; O 86: 1.69 -0.46 -2.25; O 162: -0.34 -1.70 2.31; Zn 57: -1.35 2.40 -0.95; O 137: 0.05 2.24 -2.31; Ga 33: 1.98 0.18 2.53; O 142: -0.92 3.07 0.84; In 15: 1.33 3.05 1.07; O 73: -0.05 -2.99 -1.81; O 106: -1.47 -0.28 -3.36; O 83: -3.21 -1.25 1.36; O 94: 2.90 1.94 -1.26; O 158: 3.67 -0.77 0.13; O 165: -2.07 0.83 3.09; O 145: 1.71 -3.41 0.46; In 21: 0.15 -1.70 -3.46; O 147: 2.33 -1.58 2.77", "about_this_form": ["In r²SCAN this form's highest filled level lies over the conduction edge or within 0.3 eV of it, so in a larger cell the band may take its electrons.", "Its H is bonded as at charge +1, and metals nearby trap the two further electrons. Except in Ga-rich films with no In, such forms nearly always lie over their site's form at +1 in HSE06, even with the Fermi level at the conduction edge.", "The film doesn't go back once this defect is undone, so its changes include a lasting rearrangement."], "atoms": [{"line": "O 1s of atom 167", "is": "a hydroxyl's O", "neighbours_(and_how_many_O_each_metal_has)": "Zn at 2.01 Å (4 O), Zn at 2.05 Å (5 O), In at 2.25 Å (4 O); H at 0.978 Å", "from_the_defect_Å": 0.98, "in_the_perfect_film": "Zn at 1.90 Å (4 O), Zn at 1.91 Å (4 O), In at 1.98 Å (4 O)", "moved_from_there_Å": 1.48, "initial-state_shift_in_r²SCAN_eV": 0.53, "of_which_the_change_from_the_perfect_film_eV": 0.87, "shift_with_the_hole_eV": {"r²SCAN": 0.9, "LAK": 0.96, "HSE06": 0.8}}, {"line": "In 3d of atom 5", "is": "a metal with a share of the trapped electrons", "neighbours": "O at 2.11, 2.13, 2.21 and 2.25 Å; nearest metal Zn at 2.74 Å", "from_the_defect_Å": 2.8, "in_the_perfect_film": "O at 1.98, 2.03, 2.08 and 2.12 Å; nearest metal In at 3.16 Å", "moved_from_there_Å": 0.42, "s_electrons_gained_in_r²SCAN": 0.07, "initial-state_shift_in_r²SCAN_eV": -0.26, "of_which_the_change_from_the_perfect_film_eV": 0.02, "shift_with_the_hole_eV": {"r²SCAN": -0.98, "LAK": -1.06, "HSE06": -1.13}}, {"line": "Zn 2p of atom 57", "is": "a metal with a share of the trapped electrons", "neighbours": "O at 1.96, 1.96 and 2.05 Å; nearest metal In at 2.74 Å", "from_the_defect_Å": 2.91, "in_the_perfect_film": "O at 1.91, 1.95, 1.97 and 2.06 Å; nearest metal Ga at 3.04 Å", "moved_from_there_Å": 0.34, "s_electrons_gained_in_r²SCAN": 0.06, "initial-state_shift_in_r²SCAN_eV": 0.43, "of_which_the_change_from_the_perfect_film_eV": 0.62, "shift_with_the_hole_eV": {"r²SCAN": -0.37, "LAK": -0.48, "HSE06": -0.49}}], "other_atoms_within_4_Å": {"columns": "the atom (and its neighbours), its distance from the defect in Å, its initial-state shift in r²SCAN, and the change in that from the perfect film, in eV", "rows": ["O 154 (InGa2) 1.82 0.55 0.33", "Zn 66 (4 O) 2.32 -0.37 0.36", "Ga 41 (4 O) 2.51 0.21 0.11", "Zn 65 (5 O, was 4 O) 2.58 -0.19 -0.50", "O 86 (InGa2) 2.85 0.39 0.01", "O 162 (GaZn2) 2.89 -0.88 -0.50", "O 137 (InZn2, was InGaZn2) 3.22 -0.64 -0.33", "Ga 33 (4 O) 3.22 -0.26 0.10", "O 142 (InGaZn) 3.31 0.11 0.19", "In 15 (5 O) 3.50 0.15 0.14", "O 73 (In2Zn2) 3.50 -0.12 -0.43", "O 106 (In2Zn2) 3.68 -0.25 -0.19", "O 83 (Ga2Zn) 3.70 0.07 -0.12", "O 94 (InGa2) 3.71 -0.09 0.01", "O 158 (In2Ga) 3.75 -0.29 0.08", "O 165 (In2Zn) 3.81 -0.26 0.24", "O 145 (In2Zn2) 3.84 0.26 0.00", "In 21 (6 O) 3.86 0.00 -0.14", "O 147 (In2Ga) 3.95 -0.55 -0.28"]}, "initial-state_shifts_in_r²SCAN_of_the_cell's_95_O_other_than_a_hydroxyl's": {"mean_change_from_the_perfect_film_of_the_13_within_4_Å_eV": -0.08, "greatest_eV": {"here": 0.84, "at_the_same_sites_in_the_perfect_film": 0.83}, "number_over_+0.8_eV": {"here": 3, "at_the_same_sites_in_the_perfect_film": 1}}, "rough_addition_to_the_shifts_beside_the_defect_if_it_were_alone,_with_no_background_or_free_carriers,_as_a_point_charge_in_the_film's_calculated_static_permittivity_eV": -0.2, "mean_seconds_for_one_hole_on_16_vCPUs,_with_the_last_two_starting_from_r²SCAN's_orbitals": {"the start in PBEsol": 236, "r²SCAN": 363, "LAK": 513, "HSE06": 2416}, "run_times": ["r²SCAN ground state, with core levels and field gradients, in VASP, 2 runs (168 to 169 atoms): 508 to 886 s each on 16 vCPUs (AMD EPYC, Intel Xeon).", "single points with a core hole in r²SCAN, then LAK, then HSE06, in VASP, 3 runs (169 atoms): 3,196 to 4,169 s each on 16 vCPUs (AMD EPYC, Intel Xeon).", "LAK ground state, with core levels and field gradients, in VASP (169 atoms): 779 s on 16 vCPUs (AMD EPYC).", "HSE06 ground state, with core levels and field gradients, in VASP (169 atoms): 4,388 s on 16 vCPUs (AMD EPYC)."]}